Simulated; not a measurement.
{"material": "amorphous In₅₈Zn₂₅Si₁₇ oxide", "family": "amorphous oxide semiconductors", "design": {"base": "In", "second": "Zn", "second_percent": 25, "third": "Si", "third_percent": 17, "fourth": null, "fourth_percent": 0}, "nominal_atomic_percent": {"In": 23.58, "O": 59.35, "Si": 6.91, "Zn": 10.16}, "method": "One cell of this glass, which learned potentials quenched from the melt and DFT then relaxed. One cell's values scatter about the glass's. Springs kept the hot anions from pairing. So fast a quench leaves more disorder than a real glass has, and the composition may really crystallise or unmix. VASP then calculated the cells in r²SCAN+rVV10 at one k-point, without spin. A cell counts as relaxed if no force is over 0.15 eV/Å. A learned potential proposes how the ions follow a strain or a field, and directions in which it slides are pinned. That can leave one cell's modulus a fifth too high. The moduli are Voigt's averages, an upper bound. Neighbours are counted within 1.32 times the cation's usual distance to its three nearest anions, and their means are over the cations. The mean bond length averages each kind of bond's median. The formation energy is from the elements' crystals and molecules, whose runs had their own cutoff and k-meshes, with no correction. The electrons' responses are plain r²SCAN's. ε∞ is from our DFT code, by perturbation theory on a 3×3×3 mesh, with the cells as VASP had relaxed them. The ions' part of κ is VASP's, with Born charges from a finite field at one k-point. The spectrum is VASP's, of independent electrons on a 3×3×3 mesh, with the empty bands raised by HSE06's shift. Tauc's line is fitted where α is 30,000 to 200,000 per cm, and no gap is given where it ends well below the cells' lowest transitions. The index is at 633 nm, from our DFT code's ε∞, with that spectrum's dispersion.", "check_against_measurements": {"summary": "Against measurements on dense films and bulk glasses of oxides and oxynitrides, this method's mean error, and its root-mean-square error in a change, were: density 1% low and 5% (45 cases); Young's modulus 18% low and 21% (29 cases); index 1% high and 3% (34 cases); dielectric constant κ 3% low and 37% (76 cases); Tauc gap 13% low and 23% (31 cases, and 1 with no value). Over amorphous materials of all sorts, they were 1% high and 2% for 50 bond lengths, and 1% high and 13% for 53 coordination numbers. No formation energy or thermal conductivity was compared. Those cases had ε∞ from VASP's finite field at one k-point, so the index and κ with our DFT code's ε∞ haven't been compared with measurements.", "properties": {"density": {"bar": "met", "least_change_taken_as_resolved": "12%"}, "Young's modulus": {"bar": "missed, with an error in a change of 21% (23% among films), against a bar of 11% and 64% for predicting no change", "least_change_taken_as_resolved": "26%"}, "refractive index": {"bar": "missed, with an error in a change of 4.1% among films, against a bar of 3.5% and 19% for predicting no change", "least_change_taken_as_resolved": "7%"}, "dielectric constant κ": {"bar": "missed, with an error in a change of 37% (45% among films), against a bar of 15% and 90% for predicting no change", "least_change_taken_as_resolved": "57%"}, "mean bond length": {"bar": "missed, with an error in a change of 2.7% among films, against a bar of 2% and 22% for predicting no change", "least_change_taken_as_resolved": "4%"}, "mean coordination number": {"bar": "missed, with an error in a change of 13% (15% among films), against a bar of 10% and 69% for predicting no change", "least_change_taken_as_resolved": "17%"}}}, "atoms_in_the_cell": {"In": 24, "O": 61, "Si": 7, "Zn": 11}, "density_g_per_cm3": 5.95, "youngs_modulus_gpa": 104.433, "mean_coordination": 5.095, "mean_bond_length_angstrom": 2.05, "formation_energy_ev_per_atom": -1.996, "static_dielectric_constant": 14.724, "refractive_index": 2.021, "bulk_modulus_gpa": 104.009, "shear_modulus_gpa": 39.182, "electronic_dielectric_constant": 3.921, "hse06_gap_between_levels_at_gamma_ev": 2.761, "failures": [], "structure_from_the_learned_potential": {"cubic_cell_side_angstrom": 10.929, "positions_angstrom": {"In": [[8.386, 0.224, 1.63], [3.581, 8.112, 5.109], [3.327, 1.308, 4.772], [8.829, 0.334, 4.822], [4.582, 7.135, 1.087], [6.773, 8.619, 4.384], [4.788, 4.052, 3.223], [6.351, 2.42, 5.798], [7.397, 9.105, 9.714], [5.665, 10.227, 6.926], [0.358, 1.306, 1.91], [6.015, 1.437, 10.191], [3.365, 4.829, 6.589], [9.162, 6.364, 4.043], [1.353, 4.357, 9.175], [10.806, 9.988, 10.015], [0.735, 6.846, 6.196], [1.977, 6.527, 3.072], [8.934, 7.987, 7.229], [0.41, 10.13, 6.665], [3.141, 0.901, 8.147], [0.668, 2.335, 6.986], [8.44, 0.934, 7.962], [9.692, 2.788, 10.584]], "O": [[1.965, 8.711, 6.206], [3.928, 9.789, 8.086], [7.31, 10.487, 3.474], [5.529, 8.073, 9.993], [10.024, 0.592, 0.275], [6.481, 10.775, 8.87], [6.466, 0.863, 1.17], [5.176, 2.124, 4.062], [9.092, 4.376, 3.808], [4.128, 5.995, 2.844], [5.414, 4.462, 5.535], [9.032, 2.476, 1.842], [9.136, 10.022, 8.741], [9.62, 6.156, 6.112], [10.065, 10.864, 3.027], [1.63, 5.508, 7.492], [5.326, 5.408, 0.082], [2.256, 6.58, 1.014], [9.777, 9.404, 5.424], [2.864, 3.516, 4.89], [0.274, 8.375, 0.28], [6.262, 7.894, 2.218], [4.994, 9.553, 4.98], [7.117, 8.675, 6.537], [1.305, 1.954, 3.654], [6.852, 3.979, 2.384], [2.502, 2.932, 7.873], [7.042, 6.475, 4.767], [8.284, 7.35, 9.113], [1.276, 10.634, 8.625], [7.282, 0.548, 6.264], [4.31, 5.394, 8.506], [6.885, 5.683, 7.44], [0.276, 3.697, 5.427], [1.914, 0.733, 6.207], [3.972, 0.737, 10.182], [0.395, 5.981, 10.209], [5.567, 3.344, 9.468], [2.48, 7.822, 9.748], [8.003, 3.167, 6.943], [10.056, 0.978, 6.551], [4.653, 1.26, 6.608], [2.443, 8.746, 3.232], [0.014, 8.203, 7.722], [3.032, 4.176, 10.409], [10.649, 3.148, 8.676], [7.906, 2.193, 4.186], [0.694, 2.888, 0.535], [3.806, 0.111, 2.982], [7.983, 2.034, 9.607], [8.466, 4.544, 10.242], [1.204, 4.55, 2.985], [3.874, 9.145, 1.045], [4.876, 6.877, 6.354], [3.59, 2.974, 1.883], [0.156, 7.246, 3.915], [2.517, 6.294, 5.098], [8.31, 6.531, 1.092], [8.627, 8.152, 3.129], [1.895, 10.844, 1.356], [8.145, 9.196, 0.746]], "Si": [[1.35, 3.491, 4.198], [6.149, 5.897, 6.007], [2.958, 9.879, 2.177], [4.517, 4.532, 9.861], [7.8, 7.924, 1.711], [1.338, 7.239, 10.739], [8.201, 3.267, 3.01]], "Zn": [[3.327, 1.397, 0.935], [10.511, 9.052, 3.58], [5.627, 6.867, 8.488], [7.467, 4.068, 8.612], [2.25, 8.683, 8.12], [9.299, 4.158, 5.934], [2.104, 4.044, 1.245], [7.157, 4.95, 0.699], [4.121, 9.519, 10.039], [5.729, 0.598, 2.952], [9.391, 6.308, 10.261]]}}, "structure_relaxed_by_dft": {"cubic_cell_side_angstrom": 10.905, "positions_angstrom": {"In": [[8.37, 0.22, 1.627], [3.568, 8.097, 5.11], [3.322, 1.293, 4.756], [8.813, 0.325, 4.809], [4.58, 7.125, 1.074], [6.753, 8.612, 4.37], [4.777, 4.056, 3.225], [6.33, 2.408, 5.786], [7.388, 9.095, 9.687], [5.647, 10.207, 6.915], [0.358, 1.314, 1.894], [6.0, 1.445, 10.167], [3.35, 4.805, 6.588], [9.147, 6.356, 4.017], [1.337, 4.295, 9.172], [10.786, 9.949, 10.006], [0.729, 6.811, 6.204], [1.978, 6.523, 3.077], [8.907, 7.947, 7.212], [0.392, 10.095, 6.669], [3.123, 0.886, 8.133], [0.674, 2.318, 6.948], [8.436, 0.957, 7.941], [9.671, 2.781, 10.556]], "O": [[1.946, 8.684, 6.198], [3.911, 9.758, 8.068], [7.288, 10.47, 3.463], [5.523, 8.062, 9.979], [10.005, 0.591, 0.27], [6.45, 10.753, 8.859], [6.45, 0.85, 1.16], [5.161, 2.12, 4.05], [9.075, 4.37, 3.799], [4.134, 6.011, 2.855], [5.409, 4.457, 5.519], [9.024, 2.472, 1.835], [9.125, 10.012, 8.712], [9.59, 6.141, 6.09], [10.054, 10.844, 3.029], [1.608, 5.468, 7.496], [5.321, 5.398, 0.08], [2.25, 6.515, 1.016], [9.739, 9.358, 5.424], [2.852, 3.502, 4.888], [0.269, 8.326, 0.294], [6.254, 7.893, 2.199], [4.971, 9.548, 4.963], [7.084, 8.644, 6.535], [1.292, 1.95, 3.642], [6.833, 3.964, 2.382], [2.499, 2.913, 7.857], [7.03, 6.472, 4.736], [8.269, 7.334, 9.105], [1.271, 10.626, 8.618], [7.269, 0.538, 6.253], [4.308, 5.392, 8.47], [6.891, 5.692, 7.413], [0.269, 3.698, 5.416], [1.906, 0.708, 6.178], [3.959, 0.754, 10.162], [0.394, 5.932, 10.193], [5.572, 3.345, 9.422], [2.48, 7.779, 9.739], [7.974, 3.151, 6.932], [10.034, 0.973, 6.518], [4.642, 1.263, 6.609], [2.424, 8.734, 3.222], [0.012, 8.17, 7.74], [3.042, 4.15, 10.375], [10.599, 3.108, 8.631], [7.896, 2.186, 4.184], [0.712, 2.899, 0.499], [3.783, 0.121, 2.962], [7.966, 2.013, 9.609], [8.453, 4.532, 10.221], [1.19, 4.554, 2.978], [3.855, 9.122, 1.035], [4.872, 6.878, 6.341], [3.567, 2.998, 1.894], [0.159, 7.224, 3.904], [2.513, 6.266, 5.105], [8.316, 6.505, 1.117], [8.613, 8.157, 3.128], [1.876, 10.824, 1.33], [8.155, 9.176, 0.734]], "Si": [[1.343, 3.488, 4.186], [6.143, 5.893, 5.983], [2.937, 9.865, 2.159], [4.517, 4.527, 9.826], [7.799, 7.912, 1.707], [1.336, 7.19, 10.719], [8.186, 3.259, 3.005]], "Zn": [[3.307, 1.438, 0.921], [10.503, 9.034, 3.574], [5.603, 6.888, 8.445], [7.45, 4.08, 8.587], [2.245, 8.641, 8.116], [9.271, 4.146, 5.924], [2.099, 4.101, 1.231], [7.145, 4.935, 0.698], [4.147, 9.535, 10.022], [5.705, 0.596, 2.936], [9.379, 6.296, 10.25]]}}, "run_times": ["r²SCAN response to a field in our DFT code, 4 runs (101 to 103 atoms): 25 to 34 s each on one H100."]}